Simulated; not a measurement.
{"formula": "YBi(PO4)2", "space_group": "I-4m2", "property": "orbital make-up of the electronic states", "method": {"name": "r²SCAN, with Löwdin's projections of the states", "program": "our DFT code", "known_error": "In our tests on 61 crystals, our DFT code and VASP agreed within 0.05 eV on a centre and 1 point on a share nine times in ten, but another choice of orbitals often changes a share by 10 to 60% of itself, and typically moves a centre by 0.1 eV, or by 0.3 for an early metal's d and 0.7 for a metal's p."}, "notes": ["Our DFT code projects the states on free atoms' orbitals, made orthogonal by Löwdin's method, and our own script averages over energy, so counts and shares are approximate.", "A shell's centre is the mean energy of the middle 80% of its filled states, over all its element's atoms, and its marks are the means around their 10% and 90% points. Its count includes its share of the bonds, so a formally empty shell has one too.", "What a shell has below the lowest energy that is counted, as in the 2s bands of N, O and F, is left out, so its count can be short.", "Energies are from the valence-band top, and states are counted down to −12 eV, or −17 for Bi 6s. A shell may have gaps between its marks, so its centre is a mean and needn't be a level. Weight in a distant band can pull a mark far out, and the centre too.", "The shares of the highest filled and the lowest empty state are means over any states that are degenerate with them. Those within 0.3 eV can differ, since a flatter band nearby can outweigh that state.", "The rest of the states lies in shells that aren't named, such as most elements' outer s, or in no orbital, as between the atoms. Most metals' empty p shells aren't projected on, so their neighbours' counts and shares take in part of that weight.", "The d shell of Y is wide enough to take in part of the neighbours' states, so its weight in the filled states can be too high.", "These states are calculated without spin–orbit coupling, which would split Bi 6p.", "The remaining notes are on the crystal's structure and ground state.", "With spin–orbit coupling a gap in r²SCAN is usually too narrow, so it needn't be nearer the real one than the gap without."], "values": {"filled_shells": {"Y 4d": {"electrons_per_atom": 1.1, "centre_eV": -3.68, "lower_mark_eV": -6.9, "upper_mark_eV": -1.3}, "Bi 6s": {"electrons_per_atom": 1.9, "centre_eV": -7.26, "lower_mark_eV": -10.3, "upper_mark_eV": -0.5}, "Bi 6p": {"electrons_per_atom": 1.1, "centre_eV": -4.82, "lower_mark_eV": -7.5, "upper_mark_eV": -1.9}, "P 3p": {"electrons_per_atom": 1.0, "centre_eV": -5.28, "lower_mark_eV": -6.3, "upper_mark_eV": -3.2}, "O 2p": {"electrons_per_atom": 5.0, "centre_eV": -2.95, "lower_mark_eV": -6.4, "upper_mark_eV": -0.8}}, "shares_within_0.3_eV_of_the_valence_band_top_percent": {"O 2p": 75, "Bi 6s": 20, "P 3p": 1, "the rest": 4}, "shares_within_0.3_eV_of_the_conduction_band_bottom_percent": {"Bi 6p": 62, "O 2p": 8, "P 3p": 5, "Y 4d": 3, "the rest": 22}, "shares_of_the_highest_filled_state_percent": {"O 2p": 75, "Bi 6s": 21, "the rest": 4}, "shares_of_the_lowest_empty_state_percent": {"Bi 6p": 62, "O 2p": 7, "Y 4d": 4, "P 3p": 2, "the rest": 25}}, "structure": {"cell": {"a": 7.015, "c": 6.11}, "sites": [["Y", "2a", 0, 0, 0], ["Bi", "2c", 0, 0.5, 0.25], ["P", "2b", 0, 0, 0.5], ["P", "2d", 0, 0.5, 0.75], ["O", "8i", 0.1696, 0, 0.6606], ["O", "8i", 0.3247, 0, 0.0966]], "relaxed_in": "r²SCAN", "starting_structure": "a calculated one, made by putting other elements into a structure from the Materials Project or the Crystallography Open Database and relaxing it with the learned potential PET-OMat"}, "ground_state": {"method": "r²SCAN", "program": "our DFT code", "energy_above_hull_meV_per_atom": 22, "magnetic_order": "none"}, "notes_on_the_results": {"notes": ["The remaining notes are on the crystal's structure and ground state.", "Without spin–orbit coupling, a wide gap in r²SCAN of an oxide of Bi is typically within about 10% of the measured edge of absorption."]}, "run_times": {"this_property": ["Our DFT code, r²SCAN single point with density of states (12 atoms, 6×6×6 k-mesh, 12×12×12 k-mesh for the density of states): 21 s on 16 vCPUs (AMD EPYC)."]}}